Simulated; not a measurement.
{"formula": "La6AgAl5", "space_group": "Cmmm", "property": "optical response and colour of a metal", "method": {"name": "r²SCAN", "program": "dft", "known_error": "In our tests on 21 metals, its reflectance near 633 nm missed the measured one by 4 percentage points in the median, but by 19 to 28 in copper, TiN and AuAl₂, and in an earlier test by 38 in VN."}, "notes": ["The spectrum is that of independent particles, without local fields or spin–orbit coupling. The free electrons' damping isn't calculated, but taken as 0.1 eV. The transitions between bands are smeared by 0.1 eV, and their lifetimes, which would smooth peaks and dips, are left out.", "A reflectance is a flat surface's at normal incidence, and the colour is that of its mirror reflection in daylight. They and ε are means over polarisations. The film is free-standing and has that mean ε, and the sunlight is AM1.5G. The sphere is far smaller than the wavelength, and a value for a range is a mean over photon energy. The dip is the lowest clear local minimum from 390 to 750 nm, and its place is only rough.", "r²SCAN misplaces the f levels of La, so the transitions from or to them are unreliable.", "The lowest plasmon is taken as the first energy at which ε₁ rises through zero with an ε₂ under 2, or under 5 if that zero is sharp. The strongest peak of energy loss can lie far higher. Over 8 eV ε₁ often grazes zero, so the plasmon can be many eV wide, and another zero could have counted. Its energy hasn't been tested against measurement."], "structure": {"cell": {"a": 5.392, "b": 16.193, "c": 7.687}, "sites": [["La", "4k", 0, 0, 0.2494], ["La", "8n", 0, 0.3341, 0.2511], ["Ag", "2b", 0.5, 0, 0], ["Al", "2c", 0.5, 0, 0.5], ["Al", "4i", 0, 0.1665, 0], ["Al", "4j", 0, 0.1663, 0.5]], "relaxed_in": "r²SCAN", "starting_structure": "a guess, made by putting other elements into a known structure and scaling its cell"}, "values": {"unscreened_plasma_energy_of_free_electrons_eV": 2.34, "least_unscreened_plasma_energy_over_polarisations_eV": 2.27, "polarisation_of_plasmon_and_onset": "none, as they are those of the mean ε", "lowest_plasmon_eV": 11.74, "interband_onset_eV": null, "reflectance_percent": {"450 nm": 65, "550 nm": 56, "633 nm": 57, "650 nm": 58}, "permittivity_at_633_nm": {"ε1": -1.9, "ε2": 23}, "dip_in_reflectance": {"wavelength_nm": 560, "reflectance_percent": 56}, "interband_ε2": {"0.5 eV": 33, "0.75 eV": 28, "1 eV": 37, "1.25 eV": 42, "1.5 eV": 35, "2 eV": 22, "3 eV": 10, "5 eV": 4.8}, "plasmonic_quality_−ε1/ε2_at_633_nm": 0.08, "colour_CIELAB": {"L*": 81, "a*": 1, "b*": -6, "C*": 6}, "sunlight_absorbed_by_an_opaque_piece_percent": 40, "daylight_through_a_10_nm_film_percent": 19, "width_of_hyperbolic_range_eV": 0.0, "absorption_of_a_small_sphere_in_water_um2_per_um3": {"400 to 700 nm": 15, "700 to 1350 nm": 3.8}, "mean_interband_ε2_from_800_to_2500_nm": 35}, "ground_state": {"method": "r²SCAN", "program": "dft", "energy_above_hull_meV_per_atom": 87, "magnetic_order": "none"}, "notes_on_the_results": {"notes": ["The free electrons' plasma energy is 2.34 eV (2.3 along a, 2.4 along b and 2.4 along c). The mean ε₁ first rises through zero at 0.48 eV, but with an ε₂ of 38 that is too damped to count as a plasmon. The lowest zero that is sharp, or has little loss, is the plasmon at 11.74 eV.", "Up to 8 eV, the mean ε₂ of the transitions between bands has local peaks of 42 at 1.2 eV and 6.6 at 6.0 eV. It is already over 1 at 0.3 eV, the lowest energy that is looked at, so no onset is given. A clear window, in which it stays under 1 just above the plasmon, is looked for only where the plasmon lies under 5 eV.", "Between 0.5 and 5 eV, a small sphere of it in water absorbs with its most prominent peak at 4.71 eV, where its cross-section for each volume is 95 μm² per μm³ and ε is −1.7 + 4.4i for the polarisation that absorbs most. The sphere's plasmon needs ε₁ near −3.5 and a small ε₂.", "From 5.06 eV to 5.21 eV, ε₁ is negative for one polarisation and positive for another, and that is the widest of several such stretches. But to count as hyperbolic it has to be larger in size than ε₂ in both, and no such range is 0.05 eV wide. Within that stretch it comes nearest at 5.16 eV, where ε is −0.32 + 5.4i along a, 0.16 + 5.6i along b and −0.49 + 5.4i along c."]}, "run_times": {"this_property": ["r²SCAN single point with independent-particle optics (12 atoms, 200 k-points, 100-point k-mesh for the optics, 215 bands, k·p interpolation between the k-points): 3.1 min on 4 vCPUs (AMD EPYC)."]}}